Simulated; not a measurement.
{"film": "amorphous In–Ga–Zn oxide (In:Ga:Zn = 1:1:2)", "defect": "an oxygen vacancy", "method": "Plane-wave PAW DFT in VASP 6.6.1, with the potentials In_d, Ga_d_GW, Zn, O and H, at 450 eV, in a periodic amorphous cell of about 72 metal atoms, made self-consistent at the one k-point (¼, ¼, ¼). Each run begins with a rough one in PBEsol, which in a charged cell gives a BRMIX warning, as it starts from neutral atoms. Every run is a single point at a structure that r²SCAN relaxed in our DFT code, in a cell that a learned potential had quenched. A defect's structure is a minimum from a search about one site. It needn't be the lowest there, nor its charge the stable one. The cell has one defect for about 100 O, and a uniform background cancels any charge. Its O are matched to the perfect film's by the least movement, which also names any vacant site, and a distance from the defect is from the nearest of that site and its H. r²SCAN and LAK are meta-GGAs, and HSE06 is a screened hybrid. A quadrupole coupling, as NMR sees it, is C_Q = eQV_zz/h, where V_zz is the largest principal value in size of the electric field gradient at the nucleus, with the atoms at rest and no spin. η is that tensor's asymmetry, from 0 to 1, and near 1 the sign of C_Q means little. Q is 2.85783 for ²H, −25.58 for ¹⁷O, 772 for ¹¹⁵In, 107 for ⁷¹Ga and 122 for ⁶⁷Zn, in mb (Pyykkö, Mol. Phys. 116, 1328, 2018), the last good to 8%. The cores are frozen, so their polarisation is left out. The atoms described are any H, any hydroxyl's O, the nearest metal to any H on metal and, where electrons are trapped, the nearby metal or pair of metals whose spheres gain most s electrons in r²SCAN. Beside an H, those must also match the metals that hold the electrons in our DFT code. If that leaves no O or no metal, the most changed one is added, which is that within 4 Å whose 1s level the defect moves most, up or down. In, Ga and Zn count as bonded to O within 2.65, 2.35 and 2.5 Å, and to H within 2.45, 2.2 and 2.25, and H to O within 1.3.", "film's_making": "The film is modelled by 8 cubic, periodic and stoichiometric cells of 162 atoms, with no surface and no hydrogen of their own. A learned potential cooled each from a melt, at 30 K/ps from 1,900 to 700 K, at no pressure. Most compositions were cooled more slowly, but those like this one then tend to crystallise. r²SCAN relaxed the cells to zero pressure, though a cube keeps a shear stress of about 1 GPa, and aged them: it put a vacancy (neutral, and +2) or a proton at each O, or a hydride beside each metal atom, relaxed, undid that and relaxed again, and kept any form that was over 0.04 eV lower with no O–O or metal–metal bond. A wider search can still find lower ones. A sputtered or ALD film isn't made so, and its structure may differ.", "known_errors": "Against PySCF's r²SCAN with all electrons in 11 small molecules, the gradients at In, Ga and Zn were on average 10 to 12% too small with the usual potentials, and 2 to 4% with semicore ones, which free the next s and p shells. With either they were about 4% too small at O, and 3% too large at H. In four cells of amorphous InGaZnO₄, semicore potentials raised In's by 10%, Ga's by 9% and Zn's by 4%. No value here is corrected for that. In five defects' cells with the usual potentials, a cutoff of 600 eV or four k-points moved an element's in r²SCAN by under 1% on average. No larger cell was tried, and no second code has repeated a film.", "lab_check": "Against seven measured couplings of Zn, Ga and O in crystalline oxides and hydroxides, r²SCAN's median miss was 20%, which misses our bar of 15%, LAK's 20% and HSE06's 18%. r²SCAN's were 20 to 26% too small at three Ga, 43% at the one Zn, and up to 17% too large at three O. With semicore potentials, which we tried afterwards, its median miss was 18%. We found none at In or H, or in a film.", "series": "Quadrupole couplings: oxygen vacancies in amorphous In–Ga–Zn oxide (In:Ga:Zn = 1:1:2)", "cell": {"name": "cell 5, site 81", "atoms_with_no_defect": "In18 Ga18 Zn36 O90", "side_Å": 12.83, "film's_density_g/cm³": 5.67}, "charge": "0", "metals_about_the_vacant_site_in_the_perfect_film": "InGaZn2", "atoms_within_4_Å_of_the_defect_or_described_below,_by_their_numbers_in_this_cell,_xyz_in_Å": "the vacant site: 0.00 0.00 0.00; Zn 38: -0.52 -1.62 -0.51; In 10: 1.50 0.34 -1.04; Zn 65: -1.63 0.59 -0.83; O 153: 1.08 2.20 0.25; Ga 18: 0.41 1.59 1.86; O 91: 0.67 0.01 2.81; O 93: -1.05 -2.35 1.42; O 85: -1.23 2.29 1.44; O 137: -1.08 2.38 -1.68; O 159: -3.20 0.55 0.26; O 72: 0.57 -2.78 -1.62; O 84: 1.12 0.75 -3.06; Zn 70: -1.16 -1.19 2.94; O 150: 1.76 -2.76 1.28; Zn 56: 2.23 -1.30 2.40; O 156: -2.22 -2.53 -1.06; O 77: 3.08 -1.14 -1.33; Zn 42: 2.31 -2.69 -0.56; O 143: -2.39 0.20 -2.73; In 6: -0.62 3.68 -0.08; O 73: 3.38 1.48 -1.05; Ga 28: 0.14 2.30 -3.09", "nuclei": [{"nucleus": "¹⁷O of atom 91", "is": "the most changed O within 4 Å", "neighbours_(and_how_many_O_each_metal_has)": "Ga at 1.86 Å (4 O), Zn at 2.07 Å (4 O), Zn at 2.19 Å (4 O), In at 2.20 Å (5 O)", "from_the_defect_Å": 2.89, "in_the_perfect_film": "Ga at 1.89 Å (5 O), Zn at 2.05 Å (4 O), Zn at 2.15 Å (4 O), In at 2.16 Å (5 O)", "moved_from_there_Å": 0.09, "in_the_perfect_film_in_r²SCAN": {"C_Q_MHz": -2.45, "η": 0.05}, "C_Q_MHz": {"r²SCAN": -2.69, "LAK": -2.64, "HSE06": -2.74}, "η": {"r²SCAN": 0.49, "LAK": 0.47, "HSE06": 0.57}}, {"nucleus": "¹¹⁵In of atom 10", "is": "a metal with a share of the trapped electrons", "neighbours": "O at 2.10, 2.19, 2.20 and 2.30 Å; nearest metal Zn at 2.87 Å", "from_the_defect_Å": 1.86, "in_the_perfect_film": "O at 2.07, 2.10, 2.12, 2.14 and 2.27 Å; nearest metal Zn at 3.08 Å", "moved_from_there_Å": 0.33, "s_electrons_gained_in_r²SCAN": 0.07, "in_the_perfect_film_in_r²SCAN": {"C_Q_MHz": -181, "η": 0.56}, "C_Q_MHz": {"r²SCAN": -180, "LAK": -191, "HSE06": -198}, "η": {"r²SCAN": 0.14, "LAK": 0.12, "HSE06": 0.13}}, {"nucleus": "⁶⁷Zn of atom 38", "is": "a metal with a share of the trapped electrons", "neighbours": "O at 1.95, 2.00 and 2.13 Å; nearest metal Zn at 2.49 Å", "from_the_defect_Å": 1.78, "in_the_perfect_film": "O at 1.93, 1.94, 1.97 and 2.05 Å; nearest metal Zn at 2.83 Å", "moved_from_there_Å": 0.27, "s_electrons_gained_in_r²SCAN": 0.05, "in_the_perfect_film_in_r²SCAN": {"C_Q_MHz": 26.4, "η": 0.23}, "C_Q_MHz": {"r²SCAN": 18.6, "LAK": 19.4, "HSE06": 19.6}, "η": {"r²SCAN": 0.25, "LAK": 0.25, "HSE06": 0.23}}], "other_atoms_within_4_Å": {"columns": "the atom (and its neighbours), its distance from the defect in Å, C_Q in MHz in the perfect film in r²SCAN, the same here in r²SCAN, LAK and HSE06, and η here in r²SCAN", "rows": ["Zn 65 (3 O, was 4 O) 1.92 22.8 -18.6 -18.6 -19.7 0.37", "O 153 (In2GaZn) 2.46 2.81 3.12 3.08 3.15 0.94", "Ga 18 (4 O, was 5 O) 2.48 -19.9 -18.5 -18.5 -19.3 0.75", "O 93 (GaZn3) 2.94 3.51 2.98 2.89 3.07 0.97", "O 85 (In2GaZn) 2.97 3.42 3.47 3.33 3.64 0.40", "O 137 (In2GaZn) 3.11 2.61 -2.27 -2.28 -2.25 0.76", "O 159 (InZn2) 3.25 3.78 4.42 4.04 4.64 0.59", "O 72 (Zn4) 3.27 2.72 3.18 3.01 3.26 0.49", "O 84 (InGaZn) 3.34 5.70 5.57 5.24 5.80 0.32", "Zn 70 (4 O) 3.38 -22.9 -24.6 -25.0 -26.0 0.57", "O 150 (GaZn2) 3.51 4.40 4.35 4.01 4.50 0.31", "Zn 56 (4 O) 3.52 -10.3 -12.3 -12.5 -12.8 0.90", "O 156 (Zn4) 3.53 -0.83 -0.65 -0.64 0.65 0.93", "O 77 (In3Zn) 3.55 -0.81 -1.36 -1.26 -1.42 0.91", "Zn 42 (4 O) 3.59 17.1 19.4 19.8 19.7 0.49", "O 143 (InZn3) 3.63 4.01 3.86 3.64 4.02 0.19", "In 6 (6 O) 3.74 147 159 156 168 0.34", "O 73 (In2Zn2) 3.84 1.36 -1.21 -1.20 -1.23 0.80", "Ga 28 (4 O) 3.85 10.3 12.3 12.3 12.7 0.55"]}, "run_times": ["r²SCAN ground state, with core levels and field gradients, in VASP, 2 runs (161 to 162 atoms): 443 to 559 s each on 16 vCPUs (AMD EPYC).", "LAK ground state, with core levels and field gradients, in VASP (161 atoms): 591 s on 16 vCPUs (AMD EPYC).", "HSE06 ground state, with core levels and field gradients, in VASP (161 atoms): 2,861 s on 16 vCPUs (AMD EPYC)."]}